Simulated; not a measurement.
{"formula": "Na3MoO4F", "space_group": "Pnma", "property": "dielectric response", "method": {"name": "r²SCAN perturbation theory, at 0 K", "program": "dft", "known_error": "In our tests against measurements, in r²SCAN, electronic permittivities under 5, in transition metals' compounds, were typically 10% off (4 crystals), and static ones under 20 were 4% off (85, mostly measured at room temperature)."}, "notes": ["The indices and the reflectance, at normal incidence, hold well below the gap and above the vibrations, and the polarisability is by Clausius and Mossotti's relation. A single permittivity is a mean over directions, and the single index and the reflectance follow from the mean electronic permittivity. The principal indices are listed lowest first, and the birefringence is their spread.", "Tensors have x along a and y in the plane of a and b, and a Born tensor is that of the atom at its site's listed position, with a row for each direction of the field. An element's sites are numbered in the structure's order.", "The listed frequencies are harmonic, at Γ and transverse, with each degenerate set given once. Stability away from Γ wasn't calculated.", "The remaining notes are on the crystal's structure and ground state.", "In a wide-gap oxide of Ti, V, Nb, Ta, Mo or W, the gap in r²SCAN is typically 0 to 15% below the measured edge of absorption, by our tests."], "structure": {"cell": {"a": 5.544, "b": 7.48, "c": 12.807}, "sites": [["Na", "4c", 0.2259, 0.25, 0.1074], ["Na", "8d", 0.2251, 0.54, 0.8204], ["Mo", "4c", 0.2087, 0.25, 0.5844], ["O", "4c", 0.3228, 0.25, 0.4558], ["O", "4c", 0.3883, 0.25, 0.9201], ["O", "8d", 0.189, 0.5573, 0.1508], ["F", "4c", 0.0044, 0.25, 0.268]], "relaxed_in": "r²SCAN", "starting_structure": "a calculated one from the Materials Project"}, "values": {"static_permittivity": 5.68, "electronic_permittivity": 2.42, "ionic_permittivity": 3.27, "refractive_index": 1.56, "principal_refractive_indices": [1.551, 1.552, 1.563], "birefringence": 0.011, "reflectance_below_the_gap": 0.047, "electronic_polarisability_Å3_per_formula_unit": 10.2, "static_permittivity_tensor": [[6.22, 0, 0], [0, 5.62, 0], [0, 0, 5.21]], "electronic_permittivity_tensor": [[2.44, 0, 0], [0, 2.41, 0], [0, 0, 2.41]], "born_charges_e": [{"site": "Na1", "mean": 1.16, "tensor": [[1.1, 0, -0.1], [0, 1.3, 0], [0.09, 0, 1.08]]}, {"site": "Na2", "mean": 1.15, "tensor": [[1.08, -0.07, 0.12], [0.03, 1.14, 0.1], [-0.08, 0.1, 1.24]]}, {"site": "Mo", "mean": 3.18, "tensor": [[3.38, 0, 0.05], [0, 3.05, 0], [-0.01, 0, 3.1]]}, {"site": "O1", "mean": -1.37, "tensor": [[-1.05, 0, 0.64], [0, -0.78, 0], [0.61, 0, -2.28]]}, {"site": "O2", "mean": -1.35, "tensor": [[-2.64, 0, 0.06], [0, -0.71, 0], [0.06, 0, -0.71]]}, {"site": "O3", "mean": -1.36, "tensor": [[-0.98, -0.47, 0.33], [-0.48, -1.91, 0.68], [0.27, 0.67, -1.18]]}, {"site": "F", "mean": -1.21, "tensor": [[-1.0, 0, 0], [0, -1.32, 0], [0, 0, -1.31]]}], "infrared_active_frequencies_cm-1": [69, 101, 102, 123, 134, 142, 148, 156, 158, 161, 166, 169, 188, 214, 220, 221, 229, 240, 242, 244, 255, 263, 268, 284, 317, 328, 335, 338, 343, 344, 348, 363, 369, 823, 828, 877, 880, 923, 923, 934], "permittivity_that_each_adds": [0.0, 0.0, 0.3, 0.75, 0.21, 0.01, 0.03, 0.04, 0.01, 0.01, 0.02, 0.04, 0.0, 0.0, 0.01, 0.15, 0.15, 0.04, 0.07, 0.0, 0.14, 0.31, 0.24, 0.11, 0.01, 0.0, 0.02, 0.01, 0.11, 0.1, 0.04, 0.01, 0.0, 0.12, 0.0, 0.09, 0.1, 0.0, 0.0, 0.0], "other_optical_frequencies_cm-1": [61, 61, 66, 70, 84, 86, 88, 90, 99, 102, 110, 116, 129, 133, 134, 136, 142, 147, 149, 152, 161, 163, 177, 177, 181, 187, 202, 203, 212, 219, 220, 223, 224, 225, 236, 240, 244, 245, 248, 257, 276, 282, 297, 320, 324, 327, 328, 330, 340, 348, 354, 359, 360, 362, 362, 387, 820, 823, 855, 859, 860, 862, 882, 926, 926], "highest_polar_longitudinal_frequency_cm-1": 935}, "ground_state": {"method": "r²SCAN", "program": "dft", "energy_above_hull_meV_per_atom": 15, "magnetic_order": "none"}, "notes_on_the_results": {"notes": ["Of the 3.27 that the ions add to the mean permittivity, 0.75 comes from the vibration at 123 cm⁻¹ (kinetic energy 61% Na, 16% Mo and 15% O), 0.31 from that at 263 cm⁻¹ (72% F, 18% Na and 10% O) and 0.30 from that at 102 cm⁻¹ (58% O and 33% Na). The polar vibrations' mean frequency, weighted by what each adds and taken over inverse squares, is 166 cm⁻¹.", "The lowest optical vibration's kinetic energy is 67% O and 32% Na, and the highest one's 81% O and 18% Mo.", "The structure's symmetry forbids piezoelectricity."]}, "run_times": {"this_property": ["r²SCAN DFPT Γ-point phonons, permittivity and Born charges with their ground state (36 atoms, 16 k-points, further k-points of its own for the field's response): 3.4 min on 16 vCPUs (Intel Xeon)."]}}